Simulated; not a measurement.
{"formula": "YNiPdIn", "space_group": "F-43m", "property": "relaxed structure and formation energy", "method": {"name": "r²SCAN", "program": "dft", "known_error": "On alloys and other crystals with few anions or none in our tests, it missed measured formation enthalpies by 0.05 eV per atom and volumes by 1.5% on average. Its competing phases and elements may have used any of our builds. Put on one zero, their energies agreed within 0.13 meV per atom in nine of ten, but about one magnetic run in fifty ended in another state."}, "notes": ["A learned potential took the relaxation's first steps, and DFT finished it. No distortion of lower symmetry was looked for, except any that an order of spins or orbitals brings, so the crystal may be unstable against one.", "The hull is built from a list of measured and predicted phases of these elements, in the same method. Most of those were relaxed by a learned potential and then loosely by DFT, which in a few left the potential's cell as it was.", "In our tests the cohesive energies of 22 transition metals missed by 0.4 eV per atom on average, and a compound carries its elements' errors in proportion.", "The states at the Fermi level are averaged over about 0.1 eV.", "Our list of phases has no other structure of this formula, so none was compared."], "values": {"formation_energy_eV_per_atom": -0.59, "energy_above_hull_meV_per_atom": 103, "cohesive_energy_eV_per_atom": 4.41, "band_gap_eV": 0.0, "states_at_fermi_level_per_eV_per_atom": 0.55, "unenhanced_sommerfeld_coefficient_mJ_per_K2_per_mol_of_atoms": 1.3, "density_g_per_cm3": 8.44, "volume_Å3_per_atom": 18.13, "magnetic_order": "none", "dimensions_of_bonding": 3, "is_polar": false, "nearest_neighbours_Å": {"Ni–In": 2.87, "Y–Ni": 2.87, "Y–Pd": 2.87}, "neighbours": {"Y": "4 Ni at 2.87 Å, 4 Pd at 2.87 Å and 6 In at 3.31 Å", "Ni": "4 Y at 2.87 Å, 4 In at 2.87 Å and 6 Pd at 3.31 Å", "Pd": "4 Y at 2.87 Å, 4 In at 2.87 Å and 6 Ni at 3.31 Å", "In": "4 Ni at 2.87 Å, 4 Pd at 2.87 Å and 6 Y at 3.31 Å"}, "lowest_mixture_of_other_formulas": [{"formula": "YNi4In", "space_group": "F-43m", "share_of_atoms": 0.375, "formation_energy_eV_per_atom": -0.362, "structure_is_by_analogy": true}, {"formula": "YPdIn", "space_group": "P-62m", "share_of_atoms": 0.375, "formation_energy_eV_per_atom": -0.903, "structure_is_from": "the Materials Project"}, {"formula": "YPd2In", "space_group": "P6_3/mmc", "share_of_atoms": 0.25, "formation_energy_eV_per_atom": -0.876, "structure_is_by_analogy": true}], "energy_above_that_mixture_meV_per_atom": 103}, "structure": {"cell": {"a": 6.62}, "sites": [["Y", "4a", 0, 0, 0], ["Ni", "4c", 0.25, 0.25, 0.25], ["Pd", "4d", 0.75, 0.75, 0.75], ["In", "4b", 0.5, 0.5, 0.5]], "relaxed_in": "r²SCAN", "before_relaxation": {"source": "a calculated one from the Open Quantum Materials Database", "space_group": "F-43m", "cell": {"a": 6.668}, "sites": [["Y", "4a", 0, 0, 0], ["Ni", "4c", 0.25, 0.25, 0.25], ["Pd", "4d", 0.75, 0.75, 0.75], ["In", "4b", 0.5, 0.5, 0.5]]}}, "notes_on_the_results": {"notes": ["The formation energy is relative to hcp Y (ferromagnetic in r²SCAN, unlike the real metal; the moments lower that metal by about 40 meV per Y atom), ferromagnetic fcc Ni, fcc Pd (ferromagnetic in r²SCAN, unlike the real metal; the moments lower that metal by about 10 meV per Pd atom) and tetragonal In.", "No lower state came from starting with parallel or opposed spins."]}, "run_times": {"relaxation_and_ground_state": ["The learned potential PET-OMat, first guess at the structure, which DFT may not use (4 atoms): 10 s on 4 vCPUs (AMD EPYC).", "r²SCAN single point, 8 runs: from 5 s (4 atoms, 8×8×8 k-mesh, light settings) to 19 s (8 atoms, 256 k-points, spin-polarised, light settings) on 4 vCPUs (AMD EPYC), summing to 73 s.", "r²SCAN relaxation, 2 runs (4 atoms, 4 steps): 10 s (8×8×8 k-mesh) and 19 s (14×14×14 k-mesh) on 4 vCPUs (AMD EPYC).", "r²SCAN single point with band energies (4 atoms, 9×9×9 k-mesh, bands at 108 k-points): 9 s on 4 vCPUs (AMD EPYC).", "Together these used 8.1 vCPU-minutes."]}}